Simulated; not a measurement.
{"formula": "Sc", "space_group": "P6_3/mmc", "property": "phonon spectrum", "method": {"name": "harmonic phonons by finite displacements in r²SCAN", "program": "The DFT code for the forces and phonopy 4.13 for the interpolation, with our own scripts for the force constants and sums", "known_error": "In our tests on crystals that r²SCAN makes magnetic metals, the highest optical frequency at Γ, without any longitudinal shift, was typically 4% from the measured one and at worst 19% (12 crystals), but it gave a stable ferromagnet (hcp Co) a large imaginary mode in two programs."}, "notes": ["The force constants are from frozen waves at 8 distinct wavevectors, on a superlattice that is at least 10 Å across.", "The electrons are smeared by 0.15 eV, which weakens any anomaly that comes from the Fermi surface.", "The sums over the modes are given whether or not the crystal survives to each temperature, and leave out anharmonicity, thermal expansion, the electrons' part and the spins' part.", "The k-points can move a metal's low modes far: in our tests a denser mesh raised one by half in one metal, and made a large imaginary one real in another.", "The spectrum is that of this magnetic state, and weak moments that the real metal lacks could hide an instability.", "An instability that the Fermi surface causes between the calculated wavevectors could be missed, as could a weak one to a uniform strain.", "The Debye temperature is that of a Debye spectrum with the same mean frequency, and can lie far from the usual one, which rests on the sound waves.", "The dispersion's lines are in the reciprocal axes of the conventional cell, and run from Γ up to the wave that doubles the primitive cell. A point with * is interpolated, which is least sure for the lowest branches, and can make a real mode imaginary.", "The remaining notes are on the crystal's structure and ground state.", "r²SCAN can give a metal moments that are too large, or that the real one lacks, and can choose the wrong order."], "structure": {"cell": {"a": 3.287, "c": 5.333}, "sites": [["Sc", "2c", "1/3", "2/3", 0.25]], "relaxed_in": "r²SCAN", "starting_structure": "a measured one from the Crystallography Open Database"}, "values": {"has_imaginary_modes": false, "highest_frequency_cm-1": 229, "optical_frequencies_at_gamma_cm-1": [141, 141, 189], "frequencies_at_zone_boundary_cm-1": {"A": [97, 97, 97, 97, 167, 167], "M": [124, 127, 175, 202, 206, 223], "L": [153, 153, 169, 169, 228, 228]}, "dispersion_cm-1": {"(ζ, 0, 0)": {"ζ = 0": [0, 0, 0, 141, 141, 189], "ζ = 1/8*": [47, 47, 89, 154, 165, 188], "ζ = 1/4": [88, 89, 159, 179, 184, 200], "ζ = 3/8*": [116, 117, 178, 194, 199, 218], "ζ = 1/2": [124, 127, 175, 202, 206, 223]}, "(ζ, ζ, 0)": {"ζ = 0": [0, 0, 0, 141, 141, 189], "ζ = 1/6*": [103, 119, 153, 180, 193, 209], "ζ = 1/4": [137, 165, 168, 175, 212, 221], "ζ = 1/3*": [156, 156, 186, 186, 214, 215], "ζ = 1/2": [124, 127, 175, 202, 206, 223]}, "(0, 0, ζ)": {"ζ = 0": [0, 0, 0, 141, 141, 189], "ζ = 1/8*": [26, 26, 53, 138, 138, 189], "ζ = 1/4*": [51, 51, 101, 129, 129, 189], "ζ = 3/8*": [75, 75, 115, 115, 140, 182], "ζ = 1/2": [97, 97, 97, 97, 167, 167]}}, "density_of_states": {"bin_width_cm-1": 20, "percent_of_modes": [0, 0, 1, 2, 3, 7, 18, 11, 15, 16, 17, 11]}, "mean_frequency_cm-1": 167, "debye_temperature_of_the_mean_frequency_K": 321, "widest_gap_cm-1": 0, "zero_point_energy_meV_per_atom": 31.1, "vibrational_free_energy_meV_per_atom": {"50 K": 31, "100 K": 28, "200 K": 11, "298 K": -17, "600 K": -147, "1000 K": -378}, "vibrational_entropy_J_per_K_mol_atoms": {"50 K": 2.0, "100 K": 9.4, "200 K": 22.8, "298 K": 32.0, "600 K": 48.9, "1000 K": 61.5}, "isochoric_heat_capacity_J_per_K_mol_atoms": {"50 K": 5.7, "100 K": 15.7, "200 K": 22.0, "298 K": 23.6, "600 K": 24.6, "1000 K": 24.8}, "isochoric_specific_heat_at_298_K_J_per_g_K": 0.524, "mean_on_site_force_constant_N_per_m": {"Sc": 79}, "rms_displacement_along_one_axis_at_298_K_Å": {"Sc": 0.091}, "rms_displacement_along_one_axis_at_0_K_Å": {"Sc": 0.05}, "rms_displacement_by_axis_at_298_K_Å": {"Sc": {"c": 0.094, "perpendicular to c": 0.09}}}, "measured": ["The measured heat capacity is 25.5 J/(K·mol of atoms), at 298.15 K (quoted by the CRC Handbook of Chemistry and Physics, 2000).", "The measured standard entropy is 34.6 J/(K·mol of atoms), at 298.15 K (quoted by the CRC Handbook of Chemistry and Physics, 2000).", "The measured highest zone-centre phonon that isn't an LO mode is 230 cm⁻¹, the longitudinal optic mode, by inelastic neutron scattering (quoted by Bose, arXiv:0711.1543, 2007).", "A measured heat capacity is at constant pressure, and so tends to lie above one at constant volume. It also includes any share of the spins and of the conduction electrons.", "A measured entropy includes any share of the spins and of the conduction electrons, and what expansion adds, which a value at a fixed volume leaves out.", "A measured frequency includes anharmonicity, which a harmonic one leaves out, and a mode that the measurement doesn't see can lie higher.", "Measured: Debye temperature 360 K (low-temperature value).", "Measured: Debye temperature 346 K (calorimetric, low-temperature limit).", "Measured: Debye temperature 345 K (calorimetric).", "Measured: heat capacity 25 J/(mol K) (α, 300 K).", "Measured: heat capacity 25.6 J/(mol K) (298 K).", "Measured: heat capacity 25.2 J/(mol K) (hexagonal).", "Measured: highest zone-centre phonon 230.5 cm⁻¹ (inelastic neutron scattering).", "Measured: standard entropy 34.64 J/(mol K) (hexagonal, 298.15 K)."], "ground_state": {"method": "r²SCAN", "program": "dft", "energy_above_hull_meV_per_atom": 0, "magnetic_order": "ferromagnetic"}, "notes_on_the_results": {"notes": ["The zone's boundary is listed only where a wave doubles the cell. The softest mode there moves the atoms mostly perpendicular to c.", "The spectrum has no gap wider than 6 cm⁻¹.", "The forces are those of its calculated ferromagnetic order at 0 K."]}, "run_times": {"this_property": ["r²SCAN single point (2 atoms, 6,048 k-points, spin-polarised): 36 s on 4 vCPUs (AMD EPYC).", "r²SCAN single point, 9 runs (spin-polarised): from 34 s (2 atoms, 6,048 k-points) to 5.2 min (8 atoms, 1,512 k-points) on 16 vCPUs (AMD EPYC), summing to 23 min.", "phonopy, phonon spectrum and thermal properties from given force constants (2 atoms): 2 s on 4 vCPUs (AMD EPYC).", "phonopy, phonon density of states from given force constants (2 atoms): 2 s on 4 vCPUs (AMD EPYC).", "phonopy, phonon dispersion from given force constants (2 atoms): 2 s on 4 vCPUs (AMD EPYC).", "Together these used 6.2 vCPU-hours."]}}